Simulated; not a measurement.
{"formula": "RbMnP2O7", "space_group": "P2_1/c", "property": "band gap and magnetic moments under pressure", "method": {"name": "r²SCAN+U (U = 1.7 eV on Mn), from cells of slightly less and more volume with the shape and atoms relaxed, at 0 K", "program": "dft", "known_error": "In our tests of r²SCAN on nine mostly stiff crystals without moments, the gap's dE/d ln V was on average 1.0 eV from the measured one and its dE/dP 7 meV per GPa, though a soft crystal's error per GPa can be many times that, and those tests say nothing of a magnet's slopes."}, "notes": ["The remaining notes are on the crystal's structure and ground state.", "In our tests on oxides, the gap in r²SCAN with a U missed measured ones by 0.5 eV on average, and was about as often too wide as too narrow.", "r²SCAN+U can choose the wrong magnetic order, or give one to a crystal that really has none."], "caution": "Some of these results are doubtful; see the notes after them.", "values": {"gap_slope_with_pressure_meV_per_GPa": -3.6, "gap_slope_with_log_volume_eV": 0.21, "least_direct_gap_slope_with_log_volume_eV": 0.2, "log_moment_slope_with_log_volume": 0.1, "hydrostatic_bulk_modulus_GPa": 56.6}, "structure": {"cell": {"a": 7.395, "b": 9.727, "c": 8.714, "beta": 105.44}, "sites": [["Rb", "4e", 0.1815, 0.1874, 0.0436], ["Mn", "4e", 0.2363, 0.6008, 0.2567], ["P", "4e", 0.131, 0.5952, 0.8312], ["P", "4e", 0.4341, 0.6311, 0.69], ["O", "4e", 0.0121, 0.5029, 0.2732], ["O", "4e", 0.0868, 0.7381, 0.7544], ["O", "4e", 0.1441, 0.5922, 0.0038], ["O", "4e", 0.3259, 0.6038, 0.5218], ["O", "4e", 0.3298, 0.5497, 0.805], ["O", "4e", 0.3653, 0.0758, 0.7625], ["O", "4e", 0.4447, 0.7173, 0.2439]], "relaxed_in": "r²SCAN+U (U = 1.7 eV on Mn)", "starting_structure": "a calculated one from the Materials Project"}, "ground_state": {"method": "r²SCAN+U", "program": "dft", "energy_above_hull_meV_per_atom": 0, "band_gap_eV": 1.52, "magnetic_order": "antiferromagnetic"}, "notes_on_the_results": {"notes": ["With 2% less and more volume (steps of 0.02 in ln V), and the shape and atoms relaxed, in the same magnetic order, the pressure changes by +1.18 and −1.09 GPa, which is a bulk modulus of 56.6 GPa. Each 1% of volume changes a by 0.42%, b by 0.24% and c by 0.35%, and the angles too.", "The r²SCAN+U gap changes by −8 meV when squeezed and by 0 meV when stretched, so dE/d ln V is 0.21 eV and dE/dP is −3.6 meV per GPa. The two sides differ, so that slope is rough.", "The gap stays direct, so the least direct gap has nearly the same slope.", "The integral of the spin density's size, which is 0.38 μB per atom, changes by −0.20% when squeezed and by +0.21% when stretched, so d ln m/d ln V is 0.10.", "A slope of under 1 eV in the volume is within the method's error, so even its sign is unsure."]}, "run_times": {"this_property": ["r²SCAN+U relaxation in a fixed cell, 9 runs (44 atoms, 72 k-points, spin-polarised): from 2.6 min (4 steps) to 6.0 min (8 steps) on 16 vCPUs (AMD EPYC), summing to 38 min.", "r²SCAN+U single point with band energies, 3 runs (44 atoms, 72 k-points, bands at 57 k-points, spin-polarised): 2.4 to 3.0 min each on 16 vCPUs (AMD EPYC), summing to 8.0 min.", "Together these used 12 vCPU-hours."]}}